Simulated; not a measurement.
{"formula": "Cs3PdS2", "space_group": "R-3c", "property": "magnetic ground state among collinear orders", "method": {"name": "r²SCAN+rVV10", "program": "dft", "known_error": "On insulators without a U in our tests, it told rightly whether a magnet has a net moment or is an antiferromagnet in 124 of 135, missed measured ordered moments by 0.4 μB on average, and gave an order to 9 of 22 that really have none. Its competing phases and elements may have used any of our builds. Put on one zero, their energies agreed within 0.13 meV per atom in nine of ten, but about one magnetic run in fifty ended in another state."}, "notes": ["The moments are spins alone, and a site's is that within a sphere whose radius is about 0.4 of its atom's shortest bond."], "caution": "Some of these results are doubtful; see the notes after them.", "structure": {"cell": {"a": 9.392, "c": 18.284}, "sites": [["Cs", "18e", 0.2834, 0, 0.25], ["Pd", "6b", 0, 0, 0], ["S", "12c", 0, 0, 0.1237]], "relaxed_in": "r²SCAN+rVV10", "starting_structure": "a calculated one from the Alexandria database"}, "values": {"magnetic_order": "ferromagnetic", "kind_of_order_is_decided_in_this_method": false, "net_moment_μB_per_formula_unit": 1.0, "magnetisation_T": 0.05, "site_moments_μB": {"Pd": 0.45, "S": 0.14}, "list_of_orders": [{"order": "spins opposed in 1/3 of the Pd–Pd pairs at 6.21 Å", "energy_meV_per_magnetic_atom": -15.9}, {"order": "spins opposed in half of the Pd–Pd pairs at 6.21 Å", "energy_meV_per_magnetic_atom": -13.5}, {"order": "spins opposed in 2/3 of the Pd–Pd pairs at 6.21 Å", "energy_meV_per_magnetic_atom": -12.0}, {"order": "parallel spins", "energy_meV_per_magnetic_atom": 0}, {"order": "spins opposed in all of the Pd–Pd pairs at 6.21 Å", "energy_meV_per_magnetic_atom": 41}]}, "ground_state": {"method": "r²SCAN+rVV10", "program": "dft", "energy_above_hull_meV_per_atom": 135}, "notes_on_the_results": {"notes": ["Opposed spins lay about as low or lower in the rougher runs, and that order may not have been relaxed in the structure by which parallel spins then gained, so the kind of order isn't decided.", "By their coarse meshes of k-points, the list's energies can be several meV off.", "This is the lowest state found from six collinear starts. The list's distances and energies, per Pd, are from rougher runs with fewer k-points, on the structure to which parallel spins first relaxed. With the two compared states relaxed and with the full k-points, the best other state lies 1.7 meV per Pd higher. The list leaves out the state without moments, which lies at +104.", "Parallel spins gain 19.8 meV per Pd by a distortion that changes the crystal's symmetry, to which an opposed order led, and the comparison allows for that.", "A distortion to a lower symmetry strains the crystal by up to 1.0% and shifts atoms by up to 0.04 Å, which is averaged out in the structure that is given.", "Calculated moments can open a gap as narrow as this crystal's in one that is really a metal, as r²SCAN's do in TaSe₂, though a real gap may also be wider."]}}